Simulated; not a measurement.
{"formula": "Ag3Co(NH3)2(CN)6", "space_group": "C2/c", "property": "orbital make-up of the electronic states", "method": {"name": "r²SCAN+rVV10, with Löwdin's projections of the states", "program": "our DFT code", "known_error": "In our tests on 61 crystals, our DFT code and VASP agreed within 0.05 eV on a centre and 1 point on a share nine times in ten, but another choice of orbitals often changes a share by 10 to 60% of itself, and typically moves a centre by 0.1 eV, or by 0.3 for an early metal's d and 0.7 for a metal's p."}, "notes": ["Our DFT code projects the states on free atoms' orbitals, made orthogonal by Löwdin's method, and our own script averages over energy, so counts and shares are approximate.", "A shell's centre is the mean energy of the middle 80% of its filled states, over all its element's atoms, and its marks are the means around their 10% and 90% points. Its count includes its share of the bonds, so a formally empty shell has one too.", "What a shell has below the lowest energy that is counted, as in the 2s bands of N, O and F, is left out, so its count can be short.", "Energies are from the valence-band top, and states are counted down to −12 eV. A shell may have gaps between its marks, so its centre is a mean and needn't be a level. Weight in a distant band can pull a mark far out, and the centre too.", "The shares of the highest filled and the lowest empty state are means over any states that are degenerate with them. Those within 0.3 eV can differ, since a flatter band nearby can outweigh that state.", "The remaining notes are on the crystal's structure and ground state.", "The gap in r²SCAN+rVV10 is typically 20 to 30% too narrow, by our tests.", "r²SCAN puts the magnetic metals Cr, Fe and Co too low in energy beside many of their compounds, so this crystal's energy above the hull may be too high."], "caution": "Some of these results are doubtful; see the notes after them.", "values": {"filled_shells": {"Ag 4d": {"electrons_per_atom": 9.8, "centre_eV": -2.3, "lower_mark_eV": -4.5, "upper_mark_eV": -1.0}, "Co 3d": {"electrons_per_atom": 7.6, "centre_eV": -3.09, "lower_mark_eV": -6.1, "upper_mark_eV": -1.3}, "C 2p": {"electrons_per_atom": 2.5, "centre_eV": -4.29, "lower_mark_eV": -7.4, "upper_mark_eV": -2.1}, "N 2p": {"electrons_per_atom": 3.9, "centre_eV": -4.56, "lower_mark_eV": -7.4, "upper_mark_eV": -1.9}, "H 1s": {"electrons_per_atom": 0.4, "centre_eV": -7.36, "lower_mark_eV": -7.5, "upper_mark_eV": -5.9}}, "shares_within_0.3_eV_of_the_valence_band_top_percent": {"Ag 4d": 61, "N 2p": 18, "C 2p": 4, "Co 3d": 2, "the rest": 15}, "shares_within_0.3_eV_of_the_conduction_band_bottom_percent": {"Co 3d": 40, "C 2p": 11, "N 2p": 3, "Ag 4d": 1, "H 1s": 1, "the rest": 45}, "shares_of_the_highest_filled_state_percent": {"Ag 4d": 60, "N 2p": 20, "C 2p": 4, "the rest": 16}, "shares_of_the_lowest_empty_state_percent": {"Co 3d": 38, "C 2p": 9, "N 2p": 2, "Ag 4d": 2, "the rest": 49}}, "structure": {"cell": {"a": 7.092, "b": 13.251, "c": 14.508, "beta": 102.9}, "sites": [["Ag", "4e", 0, 0.0668, 0.25], ["Ag", "8f", 0.1979, 0.4248, 0.3063], ["Co", "4c", 0.25, 0.25, 0], ["C", "8f", -0.0085, 0.2163, 0.9519], ["C", "8f", 0.1962, 0.3129, 0.1063], ["C", "8f", 0.2128, 0.3713, 0.9339], ["N", "8f", 0.1675, 0.1935, 0.5814], ["N", "8f", 0.1743, 0.3537, 0.1739], ["N", "8f", 0.1907, 0.4468, 0.8923], ["N", "8f", 0.1961, 0.0753, 0.384], ["H", "8f", 0.155, 0.0324, 0.4341], ["H", "8f", 0.2893, 0.3525, 0.5911], ["H", "8f", 0.1696, 0.4488, 0.6199]], "relaxed_in": "r²SCAN+rVV10", "starting_structure": "a measured one from the Crystallography Open Database"}, "ground_state": {"method": "r²SCAN+rVV10", "program": "our DFT code", "energy_above_hull_meV_per_atom": 259, "magnetic_order": "none"}, "notes_on_the_results": {"notes": ["The rest of the states lies in shells that aren't named, such as most elements' outer s, or in no orbital, as between the atoms. At the conduction-band bottom it is so large that the named shells are a poor description. Most metals' empty p shells aren't projected on, so their neighbours' counts and shares take in part of that weight.", "The remaining notes are on the crystal's structure and ground state.", "Its volume ends 7% smaller and its cell's a ends 8% shorter than in the measured structure from which it began."]}, "run_times": {"this_property": ["Our DFT code, r²SCAN+rVV10 single point with density of states (48 atoms, 48 k-points, 324-point k-mesh for the density of states): 99 s on 16 vCPUs (AMD EPYC)."]}}